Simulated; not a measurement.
{"formula": "In7AlP8", "space_group": "F-43m", "property": "point defect", "of": {"defect": "Sn on In's site", "site": ["In", "4a", 0, 0, 0]}, "method": {"name": "HSE06 supercell at one k-point, with the atoms held where r²SCAN+rVV10 left them after a search in PBEsol, and corrected for its size", "program": "VASP 6.6.1, with our DFT code for the band gap and the permittivities, and pydefect 0.10.1 for the correction", "known_error": "Twenty donors' levels were 0.13 eV from measured ones on average, but the eight deeper than 0.1 eV were 0.3 off and the worst 1.2."}, "notes": ["A DX centre isn't ruled out, since the search has missed that deep state of charge −1 in other such donors. Only the nearest neighbours are listed, so longer bonds may be left out.", "A shallow level's depth isn't the hybrid's own, since the model takes its mass and permittivity from the study in r²SCAN.", "The remaining notes are on the crystal's structure and ground state.", "The gap in r²SCAN+rVV10 is typically 20 to 30% too narrow, by our tests."], "caution": "Some of these results are doubtful; see the notes after them.", "values": {"host_band_gap_eV": 1.7, "stable_charges": [1, 0], "transition_levels": [{"charges": "+1/0", "above_valence_band_eV": 1.69, "below_conduction_band_eV": 0.01, "kind": "shallow donor"}]}, "structure": {"cell": {"a": 11.663}, "sites": [["In", "4a", 0, 0, 0], ["In", "24g", 0.0006, 0.25, 0.25], ["Al", "4b", 0.5, 0.5, 0.5], ["P", "16e", 0.3806, 0.3806, 0.3806], ["P", "16e", 0.875, 0.875, 0.875]], "relaxed_in": "r²SCAN+rVV10", "starting_structure": "an ordered model of a disordered alloy, made by putting other elements into a structure from the Materials Project or the Crystallography Open Database and relaxing it with the learned potential PET-OMat"}, "ground_state": {"method": "r²SCAN+rVV10", "program": "our DFT code", "energy_above_hull_meV_per_atom": 9, "magnetic_order": "none"}, "notes_on_the_results": {"notes": ["Charges from +1 to −1 were calculated, in a supercell of 64 atoms whose images lie 11.7 Å apart. There, at one mean-value k-point, away from Γ, VASP relaxed ten defect structures with PBEsol, and then, with r²SCAN+rVV10, the best at each charge that the defect held. A relaxation stops, often at its first step in the second functional, once it is predicted to gain under 4 meV more in the first or 8 meV in the second, and that gain is counted. One that runs out of steps may have up to 50 meV left. The size correction (after Kumagai and Oba) uses a static permittivity of 12.0. Of two sites it is on the one that is lowest at a charge of +1, by 0.10 eV in PBEsol. Its other charges were started only there, and on another site its levels may differ.", "VASP then ran HSE06 on two of the defect's structures and on the perfect cell, with the atoms held. Those are the states that were stable in r²SCAN or might become so, and the hybrid hasn't tested any other charge. The valence-band top is the perfect cell's highest level, moved by r²SCAN's step from its k-point to the true top, and the gap of 1.7 eV is HSE06's by our DFT code.", "As the Fermi level rises through the gap, the defect's charge goes from +1 to 0. (+1/0) is shallow: no deeper state of its electron was found, and a hydrogen-like model with a calculated band mass of 0.12 free-electron masses binds it by roughly 0.012 eV. No negative state was found to be stable in the gap.", "Counting from the valence-band top, the study from r²SCAN+rVV10's energies, in the same gap, has (+1/0) shallow, about 0.012 eV from the conduction-band bottom by a hydrogen-like model.", "At a charge of +1, it has 4 P at 2.51 Å, where In had 4 P at 2.52 Å."]}, "run_times": {"this_property": ["Our DFT code, r²SCAN single point, 2 runs (16 atoms): 6 s (3×3×3 k-mesh) and 10 s (5×5×5 k-mesh) on 4 vCPUs (AMD EPYC).", "Our DFT code, r²SCAN single point with band energies, 3 runs (16 atoms): from 11 s (3×3×3 k-mesh, bands at 2 k-points) to 17 s (4×4×4 k-mesh, bands at 4 k-points) on 4 vCPUs (AMD EPYC), summing to 42 s.", "Our DFT code, HSE06 single point (16 atoms, 4×4×4 k-mesh): 47 s on 16 vCPUs (AMD EPYC).", "Our DFT code, r²SCAN DFPT Γ-point phonons, permittivity and Born charges with their ground state (16 atoms, 4×4×4 k-mesh, 4×4×4 k-mesh for the density and further k-points of its own for the field's response): 74 s on 16 vCPUs (AMD EPYC).", "pydefect, finite-size charge corrections, 10 runs: 2 to 3 s each on 4 vCPUs, summing to 24 s.", "Its runs, timed or not, include those on the perfect crystal, and the semilocal search for the defect's structures."]}}